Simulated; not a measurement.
{"material": "amorphous SiO₂/largely crystalline HfO₂ with an oxide layer of 50% B and 50% La", "family": "dipole layers between amorphous silica and largely crystalline hafnia", "design": {"dopant": "B", "codopant": "La", "share": 50}, "added_cations_1e14_per_cm2": {"B": 3.63, "La": 3.63}, "method": "Learned potentials made this structure. NEP89 quenched the two films, and PET-MAD relaxed them, and then, with every mass set to 25 u, melted the middle of the stack at 5000 K, held it at 3200 K for 4.5 ps, cooled it to 1400 K in 9 ps and then to 100 K, and relaxed it. r²SCAN at 500 eV (PAW, Γ point, dipole correction) then relaxed it for up to 12 steps, towards 0.12 eV/Å. Atoms tagged 0 stayed where the potentials put them, and those tagged 2 moved as one body. The undoped stacks' and crystalline oxides' values were calculated beforehand in the DFT code, with the same PAW files. A threshold shift is the vacuum step of a blank, which is the same stack with a layer of HfO₂, less this stack's.", "check_against_measurements": "This method missed its check: for six elements, differences between mean shifts were 0.32 V off, where 0.25 was allowed and predicting no change gives 0.44. That supports a large change's direction, and not its size. The other quantities are unchecked.", "limits": "There is no silicon channel, gate metal or fixed charge, and the layer was put at the interface by hand. The potentials have no explicit long-range electrostatics. PET-MAD's energies favour large dipoles more than r²SCAN's do, so it probably exaggerates differences between layers. The slab's free faces can set its gap. The melt's height is fixed by an assumed volume for each oxide, which the added thickness mostly repeats.", "note": "This is one small glass. Its step scatters from glass to glass by 0.6 to 1.2 V, depending on the layer, so only the mean of many is a prediction. A state's shares are as the DFT code divides it among the atoms, and another division would give other shares.", "zero_of_the_shifts": "The blank only adds HfO₂ to HfO₂, which should shift nothing, yet its vacuum step lies 0.26 ± 0.05 V from that of the stack with no layer, for an unknown cause. So the zero of these shifts is unsure by about that much, and those from the blank were mostly more negative than the measured ones.", "threshold_shift_of_all_cells_V": {"mean": -0.439, "standard_error": 0.071, "cells": 127, "mean_from_the_stack_with_no_layer": -0.179}, "r2SCAN": {"vacuum_step_hafnia_less_silica_eV": -1.203, "slab_gap_eV": 3.496, "highest_filled_state_shares": {"Si": 0.06, "O": 0.94, "Hf": 0.0, "La": 0.0, "B": 0.0}, "lowest_empty_state_shares": {"Si": 0.01, "O": 0.46, "Hf": 0.39, "La": 0.12, "B": 0.02}, "threshold_shift_V": -0.714, "largest_force_left_eV_per_angstrom": 0.188, "dopants": {"B": {"effective_coordination_number": 2.68, "oxygen_bond_angstrom": 1.341, "share_of_its_oxygens_on_Si": 0.0, "share_of_its_oxygens_on_Hf": 0.9}, "La": {"effective_coordination_number": 4.76, "oxygen_bond_angstrom": 2.377, "share_of_its_oxygens_on_Si": 0.38, "share_of_its_oxygens_on_Hf": 0.62}}, "Si_O_Si_bridges": 43, "oxygens_on_one_Si": 10, "O_O_bonds": 0}, "structure_from_the_learned_potentials": {"cell_angstrom": [10.5, 10.5, 29.0], "elements": "Si Si O O Si O Si O O O O O Si O O O Si O O O O Si O O Si O O O O O Si O O O O O O Si O O Si O O O Si O O O O O O Si O Si O O O Si O Si Si O Si Si Si Si Si O Si O Si O O O O Hf O Hf O O Hf O O Hf Hf Hf O Hf Hf O Hf O O O O O O O O Hf Hf O O O Hf Hf O Hf O O O O O Hf O O Hf Hf O O O Hf O O O O O Hf O O O Hf Hf O O O O Hf Hf Hf O O O O La O O B B O O O O La B O O B La O La O O O", "tags": "11101100101010010100111100111001100011101110011100100000011110100000011022212222111112112111122221212221221222112112221111211121112221221121212111111111111111111111", "positions_angstrom": [[0.687, 7.874, 10.274], [0.704, 2.934, 11.619], [9.603, 7.716, 9.942], [8.092, 8.083, 7.759], [0.021, 1.96, 8.758], [9.499, 5.762, 14.185], [3.524, 4.917, 7.784], [3.116, 3.634, 6.84], [1.675, 8.493, 9.146], [4.098, 6.416, 5.293], [1.827, 4.077, 11.473], [0.769, 2.7, 5.864], [3.385, 0.574, 14.009], [2.774, 8.664, 6.263], [2.64, 6.227, 7.426], [7.844, 1.572, 9.538], [5.498, 5.743, 5.925], [10.013, 2.905, 10.395], [1.29, 6.825, 5.337], [4.812, 10.078, 5.857], [4.205, 8.118, 9.886], [2.465, 5.368, 10.654], [0.848, 8.791, 11.581], [7.406, 3.893, 10.541], [6.309, 0.128, 6.051], [5.06, 5.32, 7.432], [5.267, 8.028, 12.32], [3.619, 6.116, 11.485], [3.195, 4.647, 9.368], [6.863, 2.955, 7.494], [2.055, 2.389, 6.82], [5.26, 1.971, 9.367], [2.941, 1.965, 14.717], [10.346, 6.828, 7.678], [1.585, 2.335, 8.378], [8.13, 5.674, 8.772], [2.117, 10.356, 13.32], [1.303, 10.36, 11.895], [8.176, 1.883, 12.117], [6.619, 6.899, 5.869], [9.432, 1.484, 13.11], [10.322, 0.487, 9.112], [8.23, 5.949, 11.758], [3.594, 10.123, 8.292], [2.75, 7.057, 6.032], [1.201, 6.325, 10.455], [6.021, 6.248, 10.386], [6.988, 5.387, 14.176], [6.418, 1.572, 5.292], [9.166, 7.465, 5.437], [10.237, 0.263, 12.488], [3.431, 10.082, 6.686], [10.021, 4.987, 5.926], [7.791, 7.989, 6.152], [2.642, 0.963, 6.322], [6.151, 4.342, 5.318], [6.517, 0.387, 7.636], [4.826, 7.165, 11.058], [2.769, 10.211, 10.804], [3.065, 9.227, 9.538], [8.308, 2.577, 10.67], [9.66, 3.036, 7.847], [7.457, 5.506, 10.362], [9.029, 7.041, 8.598], [10.364, 6.546, 6.067], [6.956, 3.012, 5.861], [6.589, 1.735, 8.522], [8.534, 3.008, 5.465], [9.867, 3.431, 6.272], [1.538, 1.575, 11.426], [8.144, 6.304, 13.381], [7.341, 9.453, 5.598], [6.038, 7.379, 23.702], [8.43, 9.128, 21.695], [3.23, 0.378, 23.65], [6.045, 5.734, 15.891], [5.708, 2.129, 21.891], [9.847, 0.375, 22.18], [6.037, 0.38, 23.702], [3.18, 9.13, 21.693], [5.48, 3.308, 18.124], [4.346, 0.104, 19.96], [0.864, 9.741, 16.591], [8.455, 2.44, 19.546], [3.561, 5.587, 19.484], [7.181, 9.128, 23.28], [6.693, 10.342, 16.414], [2.448, 3.261, 16.143], [4.596, 7.379, 22.176], [4.492, 3.773, 20.015], [5.43, 0.099, 18.268], [8.878, 1.443, 14.601], [3.524, 4.099, 17.604], [5.708, 5.628, 21.89], [3.18, 2.13, 21.693], [0.788, 0.376, 23.706], [3.18, 5.632, 21.693], [9.234, 2.275, 17.667], [8.478, 3.88, 23.654], [8.417, 7.415, 18.412], [1.933, 5.626, 23.28], [6.037, 3.88, 23.704], [0.458, 9.128, 21.892], [9.766, 3.939, 20.031], [7.182, 5.628, 23.281], [1.933, 2.127, 23.28], [4.376, 1.622, 17.616], [7.182, 2.128, 23.281], [0.788, 3.877, 23.708], [3.228, 3.879, 23.648], [4.954, 7.436, 15.564], [3.93, 9.056, 17.861], [8.429, 2.13, 21.696], [0.194, 6.249, 15.735], [4.326, 7.39, 20.091], [3.229, 7.379, 23.652], [9.845, 7.376, 22.181], [4.596, 3.88, 22.176], [10.008, 5.984, 17.679], [7.539, 6.547, 16.814], [6.636, 1.642, 18.867], [3.331, 8.383, 16.078], [0.457, 5.627, 21.894], [7.39, 9.226, 18.324], [1.993, 7.02, 19.127], [9.104, 10.039, 16.916], [0.457, 2.127, 21.895], [0.134, 0.673, 17.999], [1.892, 4.427, 19.62], [9.656, 0.81, 19.791], [0.789, 7.377, 23.705], [1.934, 9.126, 23.279], [9.845, 3.876, 22.181], [1.621, 10.397, 19.197], [8.478, 7.379, 23.655], [8.479, 0.377, 23.653], [7.161, 6.564, 19.558], [2.9, 8.873, 19.642], [4.597, 0.38, 22.177], [0.328, 5.636, 19.502], [5.708, 9.13, 21.89], [5.435, 5.524, 18.288], [8.429, 5.631, 21.695], [10.373, 2.889, 13.002], [3.961, 1.953, 11.06], [1.96, 7.055, 15.639], [7.822, 7.847, 13.644], [10.153, 9.217, 16.323], [7.706, 9.871, 17.14], [9.771, 8.053, 15.854], [7.116, 4.174, 19.195], [9.793, 7.324, 19.948], [4.641, 3.677, 12.629], [6.17, 9.292, 13.892], [4.393, 4.116, 13.764], [6.498, 3.776, 16.453], [4.131, 4.557, 14.94], [6.613, 5.445, 19.077], [8.793, 3.395, 15.686], [0.801, 4.274, 15.758], [2.659, 2.16, 19.475], [1.446, 2.054, 17.386], [3.919, 9.966, 15.094], [4.642, 0.727, 12.996]]}, "structure_after_r2SCAN": {"cell_angstrom": [10.5, 10.5, 29.0], "elements": "Si Si O O Si O Si O O O O O Si O O O Si O O O O Si O O Si O O O O O Si O O O O O O Si O O Si O O O Si O O O O O O Si O Si O O O Si O Si Si O Si Si Si Si Si O Si O Si O O O O Hf O Hf O O Hf O O Hf Hf Hf O Hf Hf O Hf O O O O O O O O Hf Hf O O O Hf Hf O Hf O O O O O Hf O O Hf Hf O O O Hf O O O O O Hf O O O Hf Hf O O O O Hf Hf Hf O O O O La O O B B O O O O La B O O B La O La O O O", "tags": "11101100101010010100111100111001100011101110011100100000011110100000011022212222111112112111122221212221221222112112221111211121112221221121212111111111111111111111", "positions_angstrom": [[0.704, 7.831, 10.257], [0.728, 2.885, 11.594], [9.622, 7.73, 9.922], [8.092, 8.083, 7.759], [0.021, 1.949, 8.742], [9.78, 5.708, 13.975], [3.524, 4.917, 7.784], [3.116, 3.634, 6.84], [1.707, 8.43, 9.13], [4.098, 6.416, 5.293], [1.862, 4.021, 11.455], [0.769, 2.7, 5.864], [3.632, 0.395, 13.799], [2.774, 8.664, 6.263], [2.64, 6.227, 7.426], [7.836, 1.533, 9.528], [5.498, 5.743, 5.925], [10.043, 2.864, 10.365], [1.29, 6.825, 5.337], [4.812, 10.078, 5.857], [4.249, 8.085, 9.869], [2.473, 5.34, 10.654], [0.879, 8.732, 11.573], [7.461, 3.854, 10.55], [6.309, 0.128, 6.051], [5.06, 5.32, 7.432], [5.384, 7.934, 12.282], [3.618, 6.107, 11.479], [3.198, 4.638, 9.361], [6.863, 2.955, 7.494], [2.055, 2.389, 6.82], [5.236, 2.01, 9.29], [3.286, 1.823, 14.47], [10.346, 6.828, 7.678], [1.585, 2.335, 8.378], [8.13, 5.674, 8.772], [2.262, 10.239, 13.262], [1.363, 10.292, 11.888], [8.248, 1.77, 12.057], [6.619, 6.899, 5.869], [9.478, 1.426, 13.092], [10.309, 0.474, 9.071], [8.37, 5.948, 11.629], [3.594, 10.123, 8.292], [2.75, 7.057, 6.032], [1.19, 6.273, 10.453], [6.031, 6.156, 10.376], [7.238, 5.253, 13.964], [6.418, 1.572, 5.292], [9.166, 7.465, 5.437], [10.33, 0.192, 12.562], [3.431, 10.082, 6.686], [10.021, 4.987, 5.926], [7.791, 7.989, 6.152], [2.642, 0.963, 6.322], [6.151, 4.342, 5.318], [6.517, 0.387, 7.636], [4.863, 7.106, 11.034], [2.766, 10.163, 10.763], [3.09, 9.175, 9.514], [8.34, 2.528, 10.648], [9.66, 3.036, 7.847], [7.489, 5.462, 10.332], [9.029, 7.041, 8.598], [10.364, 6.546, 6.067], [6.956, 3.012, 5.861], [6.589, 1.735, 8.522], [8.534, 3.008, 5.465], [9.867, 3.431, 6.272], [1.536, 1.514, 11.414], [8.374, 6.226, 13.256], [7.341, 9.453, 5.598], [6.498, 7.065, 23.42], [8.891, 8.814, 21.413], [3.691, 0.064, 23.367], [6.304, 5.515, 15.699], [6.17, 1.814, 21.609], [10.308, 0.061, 21.898], [6.498, 0.065, 23.42], [3.641, 8.815, 21.41], [5.876, 3.002, 17.859], [4.789, -0.208, 19.7], [1.271, 9.451, 16.314], [8.863, 2.137, 19.288], [3.997, 5.296, 19.212], [7.642, 8.814, 22.997], [7.058, 10.054, 16.149], [2.809, 3.08, 15.905], [5.056, 7.064, 21.893], [4.964, 3.477, 19.738], [5.845, -0.194, 17.99], [8.884, 1.418, 14.552], [3.933, 3.837, 17.359], [6.17, 5.314, 21.608], [3.64, 1.815, 21.411], [1.249, 0.061, 23.423], [3.64, 5.318, 21.411], [9.65, 2.041, 17.437], [8.939, 3.565, 23.372], [8.962, 7.045, 18.04], [2.394, 5.311, 22.998], [6.498, 3.565, 23.422], [0.919, 8.813, 21.61], [10.204, 3.611, 19.773], [7.643, 5.314, 22.998], [2.394, 1.812, 22.998], [4.774, 1.309, 17.377], [7.643, 1.813, 22.998], [1.248, 3.562, 23.426], [3.689, 3.564, 23.366], [5.25, 7.229, 15.44], [4.308, 8.818, 17.592], [8.89, 1.815, 21.414], [0.582, 6.007, 15.466], [4.753, 7.1, 19.809], [3.69, 7.065, 23.369], [10.306, 7.062, 21.898], [5.057, 3.565, 21.894], [10.449, 5.476, 17.402], [7.992, 5.996, 16.537], [7.06, 1.331, 18.592], [3.623, 8.212, 15.819], [0.918, 5.312, 21.611], [8.009, 8.879, 17.914], [2.448, 6.707, 18.792], [9.512, 9.953, 16.416], [0.918, 1.812, 21.613], [0.538, 0.445, 17.7], [2.349, 4.107, 19.389], [10.09, 0.515, 19.49], [1.25, 7.062, 23.423], [2.395, 8.811, 22.997], [10.306, 3.562, 21.899], [2.044, 10.117, 18.887], [8.94, 7.064, 23.373], [8.94, 0.063, 23.371], [7.638, 6.268, 19.215], [3.314, 8.575, 19.369], [5.058, 0.066, 21.895], [0.77, 5.276, 19.232], [6.169, 8.815, 21.607], [5.856, 5.242, 18.006], [8.89, 5.316, 21.413], [10.393, 2.846, 12.968], [3.928, 1.92, 10.949], [2.259, 6.915, 15.27], [8.097, 7.765, 13.598], [10.523, 8.971, 16.186], [8.165, 9.619, 16.773], [10.092, 7.706, 16.18], [7.588, 3.882, 18.792], [10.271, 6.993, 19.626], [4.835, 3.636, 12.372], [6.476, 9.28, 13.671], [4.631, 4.059, 13.521], [6.706, 3.49, 16.113], [4.39, 4.443, 14.718], [7.083, 5.17, 18.727], [9.033, 3.38, 15.645], [1.21, 4.1, 15.438], [3.093, 1.836, 19.212], [1.839, 1.835, 17.127], [4.239, 9.805, 14.858], [4.81, 0.567, 12.709]]}, "run_times": ["melt and quench of 2 cells with the learned potential PET-MAD, 64 runs (164 atoms): 2,577 to 6,967 s each on 4 vCPUs (AMD EPYC, Intel Xeon).", "r²SCAN relaxation, 128 runs (164 atoms): 108 to 1,309 s each on 16 vCPUs (AMD EPYC, Intel Xeon).", "HSE06 single point, 4 runs (164 atoms): 462 to 639 s each on 16 vCPUs (AMD EPYC)."]}